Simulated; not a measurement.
{"formula": "La3CuGa10", "space_group": "Pmmm", "property": "relaxed structure and formation energy", "method": {"name": "r²SCAN", "program": "dft", "known_error": "On alloys and other crystals with few anions or none in our tests, it missed measured formation enthalpies by 0.05 eV per atom and volumes by 1.5% on average. Its competing phases and elements may have used any of our builds. Put on one zero, their energies agreed within 0.13 meV per atom in nine of ten, but about one magnetic run in fifty ended in another state."}, "notes": ["A learned potential took the relaxation's first steps, and DFT finished it. No distortion of lower symmetry was looked for, except any that an order of spins or orbitals brings, so the crystal may be unstable against one.", "The hull is built from a list of measured and predicted phases of these elements, in the same method. Most of those were relaxed by a learned potential and then loosely by DFT, which in a few left the potential's cell as it was.", "In our tests the cohesive energies of 22 transition metals missed by 0.4 eV per atom on average, and a compound carries its elements' errors in proportion.", "The states at the Fermi level are averaged over about 0.1 eV.", "A label such as La1 counts that element's sites, in the structure's order.", "The formation energy is relative to double hcp La, fcc Cu and α-Ga.", "Our list of phases has no other structure of this formula, so none was compared."], "values": {"formation_energy_eV_per_atom": -0.616, "energy_above_hull_meV_per_atom": 3, "cohesive_energy_eV_per_atom": 3.76, "band_gap_eV": 0.0, "states_at_fermi_level_per_eV_per_atom": 0.31, "unenhanced_sommerfeld_coefficient_mJ_per_K2_per_mol_of_atoms": 0.73, "density_g_per_cm3": 6.73, "volume_Å3_per_atom": 20.76, "magnetic_order": "none", "dimensions_of_bonding": 3, "is_polar": false, "nearest_neighbours_Å": {"Ga–Ga": 2.45, "Cu–Ga": 2.52, "La–Ga": 3.26}, "neighbours": {"La1": "12 Ga (4 at 3.28 and 8 at 3.34 Å)", "La2": "14 Ga at 3.26 to 3.40 Å", "Cu": "8 Ga (4 at 2.52 and 4 at 2.56 Å) [cube]", "Ga1 and Ga5": "2 Cu at 2.52 to 2.56 Å, 7 Ga (3 at 2.54 to 2.62 and 4 at 3.10 Å) and 2 La at 3.26 to 3.32 Å", "Ga2 and Ga4": "3 Ga at 2.45 to 2.47 Å and 6 La at 3.28 to 3.40 Å", "Ga3": "5 Ga (1 at 2.45, 2 at 2.58 and 2 at 2.62 Å) and 4 La at 3.28 Å"}, "shortest_distances_of_other_pairs_Å": {"La–Cu": 3.73}, "lowest_mixture_of_other_formulas": [{"formula": "La2CuGa7", "space_group": "P4mm", "share_of_atoms": 0.714, "formation_energy_eV_per_atom": -0.595, "structure_is_by_analogy": true}, {"formula": "LaGa3", "space_group": "C2/m", "share_of_atoms": 0.286, "formation_energy_eV_per_atom": -0.682, "structure_is_by_analogy": true}], "energy_above_that_mixture_meV_per_atom": 3}, "structure": {"cell": {"a": 4.329, "b": 4.448, "c": 15.089}, "sites": [["La", "1a", 0, 0, 0], ["La", "2s", 0.5, 0, 0.2526], ["Cu", "1d", 0.5, 0, 0.5], ["Ga", "2q", 0, 0, 0.4144], ["Ga", "2r", 0, 0.5, 0.1601], ["Ga", "2r", 0, 0.5, 0.3222], ["Ga", "2t", 0.5, 0.5, 0.082], ["Ga", "2t", 0.5, 0.5, 0.4158]], "relaxed_in": "r²SCAN", "before_relaxation": {"source": "a calculated one, made by putting other elements into a structure from the Materials Project or the Crystallography Open Database and relaxing it with the learned potential PET-OMat", "space_group": "Pmmm", "cell": {"a": 4.387, "b": 4.438, "c": 15.259}, "sites": [["La", "1a", 0, 0, 0], ["La", "2s", 0.5, 0, 0.2516], ["Cu", "1d", 0.5, 0, 0.5], ["Ga", "2q", 0, 0, 0.4141], ["Ga", "2r", 0, 0.5, 0.1591], ["Ga", "2r", 0, 0.5, 0.3205], ["Ga", "2t", 0.5, 0.5, 0.0816], ["Ga", "2t", 0.5, 0.5, 0.4145]]}}, "notes_on_the_results": {"notes": ["No moments survive from a start with parallel spins."]}, "run_times": {"relaxation_and_ground_state": ["The learned potential PET-MAD, first guess at the structure, which DFT may not use (14 atoms): 9 s on 4 vCPUs (AMD EPYC).", "r²SCAN single point, 3 runs (14 atoms): from 14 s (112 k-points, light settings) to 25 s (112 k-points, spin-polarised, light settings) on 4 vCPUs (AMD EPYC), summing to 58 s.", "r²SCAN single point (14 atoms, 324 k-points): 15 s on 16 vCPUs (AMD EPYC).", "r²SCAN relaxation, 2 runs (14 atoms): 19 s (140 k-points, 5 steps) and 22 s (324 k-points, 4 steps) on 16 vCPUs (AMD EPYC).", "r²SCAN single point with band energies (14 atoms, 168 k-points, bands at 174 k-points): 23 s on 16 vCPUs (AMD EPYC).", "Together these used 26 vCPU-minutes."]}}